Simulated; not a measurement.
{"formula": "TlHCO2", "space_group": "Pnna", "property": "point defect", "of": {"defect": "Ba on Tl's site"}, "method": {"name": "r²SCAN supercell at one k-point, searched from several starting structures in PBEsol, corrected for its size, and set against HSE06's band edges", "program": "VASP 6.6.1, with our DFT code for the band edges and the permittivity, and pydefect 0.10.1 for the correction"}, "notes": ["Charges from +1 to −1 were calculated, in a supercell of 80 atoms whose images lie 11.6 Å apart. There, at one mean-value k-point, away from Γ, VASP relaxed eleven defect structures with PBEsol, and then, with r²SCAN, the best at each charge that the defect held. A relaxation stops, often at its first step in the second functional, once it is predicted to gain under 4 meV more in the first or 8 meV in the second, and that gain is counted. One that runs out of steps may have up to 50 meV left. The size correction (after Kumagai and Oba) uses a static permittivity of 7 to 23 by axis.", "The band edges are HSE06's, by our DFT code, 4.4 eV apart. Aligned by the mean electrostatic potential, HSE06's valence-band top lies 0.42 eV below r²SCAN's, and its conduction-band bottom 0.26 eV above r²SCAN's, whose gap is 3.72 eV with the supercell's settings. These values leave out spin–orbit coupling, which narrows the ground state's gap by 0.26 eV. Unless it is said below, a deep level stays put while those edges move, so its depth changes by that edge's shift.", "Only the nearest neighbours are listed, so longer bonds may be left out.", "The remaining notes are on the crystal's structure and ground state.", "The gap in r²SCAN is typically 20 to 30% too narrow, by our tests.", "With spin–orbit coupling a gap in r²SCAN is usually too narrow, so it needn't be nearer the real one than the gap without."], "caution": "Some of these results are doubtful; see the notes after them.", "values": {"stable_charges": null, "transition_levels": null, "formation_energy_with_fermi_level_at_valence_band_top_eV": null, "formation_energy_with_fermi_level_in_mid_gap_eV": null}, "structure": {"cell": {"a": 6.759, "b": 7.926, "c": 5.814}, "sites": [["Tl", "4c", 0.25, 0, 0.2364], ["H", "4d", 0.6659, 0.25, 0.25], ["C", "4d", 0.8296, 0.25, 0.25], ["O", "8e", 0.0842, 0.6702, 0.592]], "relaxed_in": "r²SCAN", "starting_structure": "a calculated one from the Materials Project"}, "ground_state": {"method": "r²SCAN", "program": "our DFT code", "energy_above_hull_meV_per_atom": 106, "magnetic_order": "none"}, "notes_on_the_results": {"notes": ["The defect's levels aren't settled, since at a charge of −1 the whole cell rearranged. Started from the same rearrangement, the perfect supercell gains nothing that matters in PBEsol, so the rearrangement is the defect's own, and reaches too far for this cell.", "The study goes on without counting those runs of the defect, so none of the numbers below is settled. As the Fermi level rises through the gap, the defect's charge goes from +1 to 0. (+1/0) lies 3.11 eV above the valence-band top and 1.30 eV below the conduction-band bottom: its electron traps itself on and around one C (one with 2 O neighbours). That comes from the closed shell's own orbital, counted from the band edge, which avoids the self-interaction that spreads such a carrier. This level moves with that edge, so HSE06's shift is no part of its depth. A missing state could only deepen the donor level.", "At a charge of +1, it has 6 O at 2.71 to 2.77 Å, where Tl had 4 O at 2.59 to 2.76 Å, and 2 O atoms have moved 0.7 to 0.8 Å towards the defect's site. At a charge of 0 the defect has the trapped electron. 38% of its orbital is on one C, with 45% in all on two O and 6% on one Ba nearby. The C's 2 bonds to O, of 1.27 Å, lengthen by 0.09 Å. At one O, the angle between its two bonds closes from 113° to 86°.", "Formation energy, not settled: 1.19 eV with the Fermi level in mid-gap (−1.01 eV at the valence-band top and 2.09 eV at the conduction-band bottom), with chemical potentials, counted from the elements at 0 K, of −5.65 eV for Ba and −0.38 eV for Tl, in equilibrium with elemental C, solid H₂O from the Materials Project, solid Tl₂CO₃ from the Materials Project, solid BaCO₃ from the Materials Project and solid TlHCO₃ (structure by analogy). By these energies the crystal can't form from H₂ and O₂ at 1000 K and 1 bar (−0.71 eV for H and −1.10 eV for O), so, of the growths that its competing phases allow, the one that needs the least of those gases is taken, whether or not it is the best. Where the energy is below zero, the defect would form until it had moved the Fermi level. These energies put the crystal 106 meV per atom above its competing phases of other formulas, so it is taken as level with them, which narrows the chemical potentials' range or fixes them.", "At a charge of 0 the defect can capture a hole from the valence-band top, which frees 3.11 eV. Its luminescence isn't settled, since its levels aren't, so these numbers are only for information. The atoms then move, by 8.9 amu^½ Å in mass-weighted distance, and give 1.84 eV to phonons, so the emission peaks at 1.27 eV. Of that relaxation, 0.37 eV is the correction for the cell's size, mostly for the ions' polarisation beyond it. The motion and its forces are only those within the cell. By the forces that set off that motion, the phonons' mean energy is 107 meV, and so the Huang–Rhys factor is 17. That makes the band 1.04 eV wide at half its height in the cold, and 1.06 eV at 300 K. The two states' parabolas cross 0.22 eV up, which is the classical barrier to capture without light. Any error in HSE06's gap passes into these energies.", "At a charge of −1 at least one starting structure didn't settle, or rearranged the whole cell, and is left out.", "These further numbers aren't settled. Another state at a charge of −1 isn't counted, since the whole cell rearranged. If it is counted, then by r²SCAN's own states, at +1, 0 and −1, without the trapped one, (+1/−1) lies 0.62 eV below the conduction-band bottom.", "The remaining notes are on the crystal's structure and ground state.", "The crystal's relaxation began in space group Pna2_1 with 20 atoms in the primitive cell, and ended within 0.03 Å of the higher symmetry of space group Pnna."], "on_the_method": {"known_error": "Twenty donors' levels were 0.15 eV from measured ones on average, but the seven deeper than 0.1 eV were 0.4 off and the worst 1.4; formation energies were 0.5 eV off for Schottky and Frenkel pairs, nearly all in halides, and a like calculation of neutral oxygen vacancies was 0.8 eV off."}}, "run_times": {"this_property": ["Our DFT code, r²SCAN single point, 2 runs (20 atoms): 9 s (36 k-points) and 17 s (120 k-points) on 4 vCPUs (AMD EPYC).", "Our DFT code, HSE06 single point (20 atoms, 24 k-points): 33 s on 16 vCPUs (AMD EPYC).", "Our DFT code, r²SCAN single point with band energies (20 atoms, 64 k-points, bands at 4 k-points): 13 s on 4 vCPUs (AMD EPYC).", "Our DFT code, r²SCAN DFPT Γ-point phonons, permittivity and Born charges with their ground state (20 atoms, 36 k-points, further k-points of its own for the field's response): 43 s on 16 vCPUs (AMD EPYC).", "pydefect, finite-size charge corrections, 19 runs: 2 to 6 s each on 4 vCPUs (AMD EPYC), summing to 60 s.", "Its runs, timed or not, include those on the perfect crystal, and any on an element, but not those behind its hull of competing phases."]}}